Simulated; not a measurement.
{"formula": "ScP", "space_group": "Fm-3m", "property": "surface energy and work function", "of": {"face": "(1 1 1)", "termination": "half a plane of Sc, with P at 1.54 Å beneath it as cut"}, "method": {"name": "r²SCAN on a slab", "program": "dft", "known_error": "In our r²SCAN tests, work functions were 0.2 eV too low on average and up to 0.7 (37 faces of 16 crystals), and five elements' mean surface energies within 21% of measurement; compounds' are untested."}, "notes": ["The surface stress is rough: in our test on one face of a metal, it went from 0.8 to 1.9 N/m with the mesh and the thickness.", "The cut leaves half of one plane on each side, and a face that ends in a whole plane can have very different values.", "The cut breaks 24.5 Sc–P (2.66 Å) bonds per nm², for the two new faces together.", "The slab is bare and stoichiometric. A learned potential (PET-OMat) chose its cut and starting positions, from which r²SCAN relaxed it. A reconstruction may have been missed, and no other thickness was tried."], "structure": {"cell": {"a": 5.318}, "sites": [["Sc", "4a", 0, 0, 0], ["P", "4b", 0.5, 0.5, 0.5]], "relaxed_in": "r²SCAN", "starting_structure": "a measured one from the Crystallography Open Database", "slab": {"atoms": 20, "thickness_A": 15.4, "surface_cell": {"a": 3.76, "b": 6.51, "gamma": 90.0}}}, "values": {"surface_energy_J_per_m2": 2.12, "work_function_eV": 2.24, "tensile_surface_stress_averaged_over_directions_N_per_m": -1.2, "outer_atoms_move_out_from_slab_middle_A": {"Sc": -0.46}}, "ground_state": {"method": "r²SCAN", "program": "dft", "energy_above_hull_meV_per_atom": 0, "magnetic_order": "none"}, "notes_on_the_results": {"notes": ["Another cut of this face gives 2.12 J/m²."]}, "run_times": {"this_property": ["The learned potential PET-OMat, first guess at the structure, which DFT may not use (2 atoms): 8 s on 4 vCPUs (Intel Xeon).", "The learned potential PET-OMat, screening and relaxations of candidate slabs, 3 runs (at most 112 atoms): from 18 s (1 face) to 34 s (7 faces) on 16 vCPUs, summing to 72 s.", "r²SCAN relaxation in a fixed cell, 5 runs (cell with vacuum): from 8 s (12 atoms, 100 k-points, 4 steps) to 23 s (20 atoms, 60 k-points, 4 steps) on 16 vCPUs (AMD EPYC), summing to 91 s.", "r²SCAN single point, 5 runs: from 13 s (12 atoms, 225 k-points, cell with vacuum) to 34 s (2 atoms, 5,775 k-points) on 4 vCPUs (AMD EPYC), summing to 2.0 min.", "r²SCAN single point, 4 runs (cell with vacuum): from 14 s (16 atoms, 165 k-points) to 35 s (32 atoms, 88 k-points) on 16 vCPUs (AMD EPYC), summing to 88 s.", "Together these used 76 vCPU-minutes.", "These runs were for 5 cuts of its faces together."]}}